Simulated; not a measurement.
{"formula": "SrTiGeO5", "space_group": "P2_1/c", "property": "band gap under pressure", "method": {"name": "r²SCAN, from cells of slightly less and more volume with the shape and atoms relaxed, at 0 K", "program": "dft", "known_error": "In our tests of r²SCAN on nine mostly stiff crystals without moments, the gap's dE/d ln V was on average 1.0 eV from the measured one and its dE/dP 7 meV per GPa, though a soft crystal's error per GPa can be many times that."}, "notes": ["The remaining notes are on the crystal's structure and ground state.", "In a wide-gap oxide of Ti, V, Nb, Ta, Mo or W, the gap in r²SCAN is typically 0 to 15% below the measured edge of absorption, by our tests."], "caution": "Some of these results are doubtful; see the notes after them.", "structure": {"cell": {"a": 6.801, "b": 9.08, "c": 7.228, "beta": 113.48}, "sites": [["Sr", "4e", 0.2529, 0.0792, 0.2453], ["Ti", "4e", 0.2491, 0.7476, 0.988], ["Ge", "4e", 0.2489, 0.0635, 0.7482], ["O", "4e", 0.0546, 0.1842, 0.5843], ["O", "4e", 0.1499, 0.5457, 0.393], ["O", "4e", 0.2516, 0.6911, 0.7504], ["O", "4e", 0.3461, 0.5439, 0.1008], ["O", "4e", 0.4438, 0.1819, 0.9162]], "relaxed_in": "r²SCAN", "starting_structure": "a calculated one from the Materials Project"}, "values": {"gap_slope_with_pressure_meV_per_GPa": -5.8, "gap_slope_with_log_volume_eV": 0.63, "least_direct_gap_slope_with_log_volume_eV": null, "hydrostatic_bulk_modulus_GPa": 109}, "ground_state": {"method": "r²SCAN", "program": "dft", "energy_above_hull_meV_per_atom": 0, "band_gap_eV": 3.37, "magnetic_order": "none"}, "notes_on_the_results": {"notes": ["With 2% less and more volume (steps of 0.02 in ln V), and the shape and atoms relaxed, the pressure changes by +2.29 and −2.07 GPa, which is a bulk modulus of 109 GPa. Each 1% of volume changes a by 0.48%, b by 0.20% and c by 0.49%, and the angles too.", "The r²SCAN gap changes by −15 meV when squeezed and by +10 meV when stretched, so dE/d ln V is 0.63 eV and dE/dP is −5.8 meV per GPa.", "The least direct gap changes by −45 meV when squeezed and by +5 meV when stretched. Those make no single slope. The squeezed side alone gives a dE/d ln V of 2.26 eV and the stretched side 0.25, and neither counts as a result.", "A slope of under 1 eV in the volume is within the method's error, so even its sign is unsure."]}, "run_times": {"this_property": ["r²SCAN relaxation in a fixed cell, 7 runs (32 atoms, 100 k-points): from 32 s (1 step) to 78 s (6 steps) on 16 vCPUs (AMD EPYC), summing to 7.2 min.", "r²SCAN single point with band energies, 3 runs (32 atoms, 24 k-points, bands at 37 k-points): 12 to 15 s each on 16 vCPUs (AMD EPYC), summing to 40 s.", "Together these used 2.1 vCPU-hours."]}}